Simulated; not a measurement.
{"material": "amorphous Ta₇₇Nb₂₃ oxide", "family": "optical oxide films and glasses", "design": {"base": "Ta", "second": "Nb", "second_percent": 23, "third": null, "third_percent": 0, "fourth": null, "fourth_percent": 0}, "nominal_atomic_percent": {"Nb": 6.57, "O": 71.43, "Ta": 22.0}, "method": "One cell of this glass, which learned potentials quenched from the melt and DFT then relaxed. One cell's values scatter about the glass's. Springs kept the hot anions from pairing. So fast a quench leaves more disorder than a real glass has, and the composition may really crystallise or unmix. VASP then calculated the cells in r²SCAN+rVV10 at one k-point, without spin. A cell counts as relaxed if no force is over 0.15 eV/Å. A learned potential proposes how the ions follow a strain or a field, and directions in which it slides are pinned. That can leave one cell's modulus a fifth too high. The moduli are Voigt's averages, an upper bound. Neighbours are counted within 1.32 times the cation's usual distance to its three nearest anions, and their means are over the cations. The mean bond length averages each kind of bond's median. The formation energy is from the elements' crystals and molecules, whose runs had their own cutoff and k-meshes, with no correction. The electrons' responses are plain r²SCAN's. The spectrum is of independent electrons on a finer mesh, with the empty bands raised by HSE06's shift. Tauc's line is fitted where α is 30,000 to 200,000 per cm, and no gap is given where it ends well below the cells' lowest transitions. The index is at 633 nm, from ε∞ in a finite field, with that spectrum's dispersion.", "check_against_measurements": {"summary": "Against measurements on dense films and bulk glasses of oxides and oxynitrides, this method's mean error, and its root-mean-square error in a change, were: density 1% low and 5% (45 cases); Young's modulus 18% low and 21% (29 cases); index 1% high and 3% (34 cases); dielectric constant κ 3% low and 37% (76 cases); Tauc gap 13% low and 23% (31 cases, and 1 with no value). Over amorphous materials of all sorts, they were 1% high and 2% for 50 bond lengths, and 1% high and 13% for 53 coordination numbers. No formation energy or thermal conductivity was compared.", "properties": {"density": {"bar": "met", "least_change_taken_as_resolved": "12%"}, "Young's modulus": {"bar": "missed, with an error in a change of 21% (23% among films), against a bar of 11% and 64% for predicting no change", "least_change_taken_as_resolved": "26%"}, "refractive index": {"bar": "missed, with an error in a change of 4.1% among films, against a bar of 3.5% and 19% for predicting no change", "least_change_taken_as_resolved": "7%"}, "dielectric constant κ": {"bar": "missed, with an error in a change of 37% (45% among films), against a bar of 15% and 90% for predicting no change", "least_change_taken_as_resolved": "57%"}, "Tauc gap": {"bar": "missed, with an error in a change of 23%, against a bar of 9% and 39% for predicting no change", "least_change_taken_as_resolved": "26%"}, "mean bond length": {"bar": "missed, with an error in a change of 2.7% among films, against a bar of 2% and 22% for predicting no change", "least_change_taken_as_resolved": "4%"}, "mean coordination number": {"bar": "missed, with an error in a change of 13% (15% among films), against a bar of 10% and 69% for predicting no change", "least_change_taken_as_resolved": "17%"}}}, "atoms_in_the_cell": {"Nb": 6, "O": 70, "Ta": 22}, "density_g_per_cm3": 6.682, "youngs_modulus_gpa": 89.631, "mean_coordination": 5.429, "mean_bond_length_angstrom": 1.939, "formation_energy_ev_per_atom": -3.005, "static_dielectric_constant": 19.953, "refractive_index": 2.113, "tauc_gap_ev": 4.54, "bulk_modulus_gpa": 59.258, "shear_modulus_gpa": 35.913, "electronic_dielectric_constant": 4.268, "hse06_gap_between_levels_at_gamma_ev": 4.625, "failures": [], "structure_from_the_learned_potential": {"cubic_cell_side_angstrom": 11.246, "positions_angstrom": {"Nb": [[1.294, 1.215, 7.704], [6.381, 2.851, 3.054], [0.905, 10.887, 4.635], [5.144, 1.27, 8.927], [5.473, 3.541, 6.144], [6.1, 9.583, 2.91]], "O": [[3.604, 0.092, 8.191], [4.711, 8.718, 8.374], [8.995, 11.028, 3.371], [4.042, 4.015, 0.278], [6.753, 4.453, 10.841], [5.554, 2.305, 4.601], [9.735, 7.92, 5.447], [11.195, 7.022, 7.315], [9.486, 3.933, 0.173], [4.494, 9.167, 1.742], [0.331, 4.113, 1.625], [1.703, 6.39, 4.577], [3.715, 6.802, 11.193], [9.506, 4.36, 3.029], [9.763, 2.505, 5.018], [0.601, 3.89, 9.88], [10.568, 10.652, 5.608], [6.386, 4.727, 3.267], [2.232, 8.03, 1.86], [7.996, 2.074, 2.86], [5.767, 6.287, 1.128], [9.544, 10.556, 0.524], [8.944, 3.474, 8.707], [3.414, 0.439, 1.636], [11.195, 6.7, 2.569], [5.583, 5.246, 6.888], [0.54, 1.118, 3.709], [3.706, 7.076, 6.634], [7.996, 1.635, 0.131], [1.78, 2.177, 0.393], [1.439, 8.662, 5.287], [8.394, 1.269, 7.241], [1.879, 0.458, 6.059], [3.821, 4.919, 9.159], [8.465, 6.434, 1.925], [11.166, 8.802, 9.909], [2.288, 2.651, 8.295], [10.878, 9.201, 3.485], [5.871, 6.494, 9.316], [9.117, 6.909, 8.585], [3.38, 5.81, 2.723], [9.369, 10.445, 8.974], [1.998, 9.972, 3.238], [10.295, 1.831, 1.746], [7.155, 7.491, 6.982], [3.085, 3.157, 2.704], [10.636, 1.364, 10.339], [9.633, 4.911, 6.529], [10.416, 6.349, 11.059], [1.073, 11.073, 8.974], [1.8, 5.192, 7.001], [3.798, 4.194, 5.216], [4.779, 2.399, 7.377], [6.98, 10.767, 1.704], [5.554, 7.536, 3.295], [6.597, 2.347, 9.248], [1.984, 8.619, 7.859], [1.367, 6.276, 9.39], [8.058, 9.96, 6.136], [3.121, 9.621, 10.706], [5.472, 2.209, 1.629], [6.347, 10.998, 8.626], [0.942, 10.554, 0.556], [7.372, 3.393, 6.227], [7.925, 6.188, 4.95], [4.29, 1.476, 10.51], [0.88, 3.749, 4.234], [7.767, 8.615, 3.557], [5.568, 10.531, 4.222], [10.977, 2.077, 7.349]], "Ta": [[10.844, 10.682, 10.38], [8.019, 3.215, 10.33], [2.572, 4.536, 3.911], [9.193, 3.064, 6.793], [9.217, 9.613, 4.587], [2.058, 4.596, 8.734], [10.139, 5.53, 1.527], [5.051, 5.441, 10.718], [10.624, 2.899, 3.41], [3.577, 2.335, 1.02], [4.167, 7.186, 1.733], [7.205, 6.473, 3.314], [8.616, 0.553, 1.611], [0.052, 2.867, 0.094], [2.602, 10.083, 1.308], [5.462, 7.038, 7.594], [9.029, 6.706, 6.648], [8.031, 10.854, 7.776], [1.092, 7.97, 3.437], [1.804, 7.171, 6.516], [3.177, 9.64, 8.837], [10.883, 7.082, 9.355]]}}, "structure_relaxed_by_dft": {"cubic_cell_side_angstrom": 11.203, "positions_angstrom": {"Nb": [[1.326, 1.201, 7.696], [6.397, 2.85, 3.055], [0.922, 10.834, 4.626], [5.107, 1.282, 8.877], [5.468, 3.547, 6.098], [6.029, 9.556, 2.937]], "O": [[3.576, 0.116, 8.132], [4.657, 8.699, 8.349], [8.986, 10.98, 3.341], [4.045, 4.008, 0.253], [6.773, 4.484, 10.863], [5.556, 2.269, 4.576], [9.721, 7.875, 5.369], [11.114, 6.994, 7.271], [9.457, 3.92, 0.198], [4.462, 9.134, 1.743], [0.337, 4.077, 1.657], [1.685, 6.364, 4.554], [3.731, 6.803, 11.133], [9.44, 4.327, 3.032], [9.712, 2.437, 5.007], [0.609, 3.9, 9.84], [10.535, 10.601, 5.602], [6.34, 4.717, 3.314], [2.204, 8.008, 1.819], [8.028, 2.077, 2.85], [5.766, 6.294, 1.166], [9.484, 10.48, 0.511], [8.943, 3.475, 8.681], [3.427, 0.447, 1.653], [11.138, 6.665, 2.563], [5.58, 5.259, 6.836], [0.529, 1.093, 3.676], [3.701, 7.083, 6.569], [7.982, 1.615, 0.095], [1.791, 2.175, 0.375], [1.408, 8.637, 5.264], [8.355, 1.256, 7.252], [1.892, 0.469, 6.04], [3.852, 4.929, 9.105], [8.42, 6.417, 1.921], [11.122, 8.759, 9.888], [2.315, 2.636, 8.295], [10.843, 9.196, 3.446], [5.896, 6.495, 9.277], [9.064, 6.81, 8.565], [3.312, 5.756, 2.674], [9.35, 10.395, 8.923], [2.019, 9.919, 3.237], [10.269, 1.795, 1.692], [7.156, 7.521, 6.966], [3.059, 3.115, 2.696], [10.624, 1.357, 10.245], [9.618, 4.869, 6.475], [10.396, 6.312, 11.026], [1.12, 10.983, 8.949], [1.8, 5.16, 6.959], [3.779, 4.171, 5.176], [4.756, 2.407, 7.322], [6.902, 10.77, 1.746], [5.462, 7.511, 3.34], [6.525, 2.415, 9.224], [1.951, 8.573, 7.822], [1.386, 6.277, 9.329], [8.004, 9.937, 6.082], [3.112, 9.595, 10.674], [5.494, 2.233, 1.613], [6.3, 10.975, 8.61], [0.93, 10.547, 0.56], [7.36, 3.368, 6.21], [7.882, 6.184, 4.943], [4.266, 1.444, 10.476], [0.836, 3.706, 4.252], [7.705, 8.584, 3.543], [5.478, 10.469, 4.269], [10.96, 2.059, 7.331]], "Ta": [[10.793, 10.632, 10.338], [7.984, 3.211, 10.281], [2.522, 4.493, 3.893], [9.183, 3.02, 6.774], [9.191, 9.571, 4.574], [2.079, 4.586, 8.702], [10.071, 5.48, 1.531], [5.071, 5.447, 10.679], [10.557, 2.842, 3.382], [3.589, 2.322, 1.011], [4.129, 7.157, 1.741], [7.147, 6.48, 3.306], [8.564, 0.535, 1.598], [0.057, 2.847, 0.091], [2.589, 10.056, 1.302], [5.457, 7.049, 7.557], [9.033, 6.663, 6.616], [7.98, 10.785, 7.752], [1.075, 7.939, 3.409], [1.803, 7.136, 6.48], [3.113, 9.632, 8.805], [10.832, 7.037, 9.325]]}}, "run_times": ["melt and quench on the learned potential PET-MAD-S 1.6 (with VASP's single points, to correct its pressure), 6 runs (98 atoms): 7,045 to 9,386 s each on 4 vCPUs (AMD EPYC).", "r²SCAN+rVV10 relaxation in VASP, 6 runs (98 atoms): 424 to 1,034 s each on 16 vCPUs (AMD EPYC, Intel Xeon).", "r²SCAN response to a field in VASP, 4 runs (98 atoms): 1,838 to 2,974 s each on 16 vCPUs (AMD EPYC, Intel Xeon).", "r²SCAN+rVV10 force constants in VASP, 4 runs (98 atoms): 598 to 805 s each on 16 vCPUs (AMD EPYC, Intel Xeon).", "r²SCAN+rVV10 elastic constants in VASP, 6 runs (98 atoms): 1,025 to 1,674 s each on 16 vCPUs (AMD EPYC, Intel Xeon).", "HSE06 levels in VASP, 4 runs (98 atoms): 252 to 311 s each on 16 vCPUs (AMD EPYC, Intel Xeon).", "r²SCAN optical spectrum in VASP, 4 runs (98 atoms): 658 to 973 s each on 16 vCPUs (AMD EPYC, Intel Xeon).", "r²SCAN response to a field in VASP (again, by damped steps, as the Born charges had missed their sum rule) (98 atoms): 5,507 s on 16 vCPUs (AMD EPYC)."]}